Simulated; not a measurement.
{"formula": "Ag2CdSnSe4", "space_group": "Pm", "property": "electric field gradients and quadrupole couplings", "method": {"name": "r²SCAN+rVV10", "program": "dft", "known_error": "In our tests on 74 crystals, 83 quadrupole couplings of various elements lay typically 10% from the measured ones, and within 25% four times in five, though small ones can be far off."}, "notes": ["The gradients are for atoms at rest. Vzz is the tensor's principal value of largest size. A site's number counts its element's sites in the structure's order.", "Spin–orbit coupling is left out, which can move the gradients at and beside Sn. In our tests it moved some heavy elements' by next to nothing, and Bi's in Bi₂Se₃ by over half.", "The remaining notes are on the crystal's structure and ground state.", "r²SCAN+rVV10 puts Cu's and Ag's filled d levels too high, so such a compound's gap is typically 0.6 to 1.1 eV too narrow, and can close."], "caution": "Some of these results are doubtful; see the notes after them.", "values": {"sites": {"Ag1": {"Vzz_1e21_V_per_m2": -4.09, "asymmetry": 0.33, "Vzz_axis": "along c"}, "Ag2": {"Vzz_1e21_V_per_m2": -9.14, "asymmetry": 0.93, "Vzz_axis": "at 15° to its shortest bond (to Se)"}, "Cd": {"Vzz_1e21_V_per_m2": 9.14, "asymmetry": 0.78}, "Sn": {"Vzz_1e21_V_per_m2": -9.78, "asymmetry": 0.49}, "Se1": {"Vzz_1e21_V_per_m2": -3.39, "asymmetry": 0.87}, "Se2": {"Vzz_1e21_V_per_m2": -27.7, "asymmetry": 0.6}, "Se3": {"Vzz_1e21_V_per_m2": 31.8, "asymmetry": 0.24}, "Se4": {"Vzz_1e21_V_per_m2": 30.5, "asymmetry": 0.22}}}, "structure": {"cell": {"a": 7.031, "b": 4.192, "c": 7.519, "beta": 89.52}, "sites": [["Ag", "1a", 0, 0, 0], ["Ag", "1a", 0.4876, 0, 0.3704], ["Cd", "1b", 0.0337, 0.5, 0.5001], ["Sn", "1b", 0.5033, 0.5, 0.8326], ["Se", "1a", 0.1259, 0, 0.3223], ["Se", "1a", 0.6266, 0, 1.0174], ["Se", "1b", 0.1446, 0.5, 0.8355], ["Se", "1b", 0.6471, 0.5, 0.5246]], "relaxed_in": "r²SCAN+rVV10", "starting_structure": "a calculated one from the Materials Project"}, "ground_state": {"method": "r²SCAN+rVV10", "program": "dft", "energy_above_hull_meV_per_atom": 65, "magnetic_order": "none"}, "notes_on_the_results": {"notes": ["By Löwdin's projections, Ag1's d orbitals hold 9.89 electrons, and dxy + dx²−y² − (dxz + dyz)/2 − dz² is −0.01, with z along the axis of Vzz; Ag2's d orbitals hold 9.89 electrons, and dxy + dx²−y² − (dxz + dyz)/2 − dz² is 0.00, with z along the axis of Vzz. These counts move charge from anions to cations, so they compare only between sites with like neighbours, and to about 0.03 electron. A positive imbalance makes Vzz more positive, but uneven p orbitals, which aren't counted, often outweigh it.", "At Cd, Sn, Se1, Se2, Se3 and Se4, a coarser mesh of k-points may change the gradient by up to a quarter, or by 0.04 × 10²¹ V/m² where it is small.", "Where the asymmetry is near 1, Vzz's sign and axis say little.", "The remaining notes are on the crystal's structure and ground state.", "Another structure of this formula, one from OQMD in space group I-42m, lies 51 meV per atom below the crystal."]}, "run_times": {"this_property": ["r²SCAN+rVV10 single point with electric field gradients, 2 runs (8 atoms): 34 s (882 k-points) and 63 s (1,792 k-points) on 16 vCPUs (AMD EPYC).", "r²SCAN+rVV10 single point (8 atoms, 400 k-points): 30 s on 16 vCPUs (AMD EPYC).", "Together these used 34 vCPU-minutes."]}}